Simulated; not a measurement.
{"material": "amorphous SiO₂/largely crystalline HfO₂ with an oxide layer of 75% Li and 25% Eu", "family": "dipole layers between amorphous silica and largely crystalline hafnia", "design": {"dopant": "Li", "codopant": "Eu", "share": 25}, "added_cations_1e14_per_cm2": {"Eu": 1.81, "Li": 5.44}, "method": "Learned potentials made this structure. NEP89 quenched the two films, and PET-MAD relaxed them, and then, with every mass set to 25 u, melted the middle of the stack at 5000 K, held it at 3200 K for 4.5 ps, cooled it to 1400 K in 9 ps and then to 100 K, and relaxed it. r²SCAN in VASP at 420 eV (PAW, Γ point, dipole correction) then relaxed it for up to 12 steps, towards 0.12 eV/Å. Atoms tagged 0 stayed where the potentials put them, and those tagged 2 moved as one body. A threshold shift is the vacuum step of a blank, which is the same stack with a layer of HfO₂, less this stack's. The learned potential is poor for open 4f shells, so it melted Y in place of Eu, and only the DFT relaxation tells the two apart. There Eu is trivalent, with its 4f electrons held in the core, so their levels are left out of the gap. Our DFT code has no PAW file of Eu, Gd or Yb with 4f in the core, so VASP calculated these cells. The undoped ones are our DFT code's.", "check_against_measurements": "This method missed its check: for six elements, differences between mean shifts were 0.32 V off, where 0.25 was allowed and predicting no change gives 0.44. That supports a large change's direction, and not its size. The other quantities are unchecked. No measured shift was compared for Eu. No measured shift was compared for Li.", "limits": "There is no silicon channel, gate metal or fixed charge, and the layer was put at the interface by hand. The potentials have no explicit long-range electrostatics. PET-MAD's energies favour large dipoles more than r²SCAN's do, so it probably exaggerates differences between layers. The slab's free faces can set its gap. The melt's height is fixed by an assumed volume for each oxide, which the added thickness mostly repeats.", "note": "This is one small glass. Its step scatters from glass to glass by 0.6 to 1.2 V, depending on the layer, so only the mean of many is a prediction. A state's shares are of its weight inside VASP's PAW spheres, and another division would give other shares.", "zero_of_the_shifts": "The blank only adds HfO₂ to HfO₂, which should shift nothing, yet its vacuum step lies 0.26 ± 0.05 V from that of the stack with no layer, for an unknown cause. So the zero of these shifts is unsure by about that much, and those from the blank were mostly more negative than the measured ones.", "threshold_shift_of_all_cells_V": {"mean": -0.708, "standard_error": 0.075, "cells": 128, "mean_from_the_stack_with_no_layer": -0.443}, "r2SCAN": {"vacuum_step_hafnia_less_silica_eV": -0.519, "slab_gap_eV": 4.364, "highest_filled_state_shares": {"Si": 0.0, "O": 0.94, "Hf": 0.05, "Li": 0.0, "Eu": 0.0}, "lowest_empty_state_shares": {"Si": 0.12, "O": 0.38, "Hf": 0.41, "Li": 0.04, "Eu": 0.05}, "threshold_shift_V": -1.276, "largest_force_left_eV_per_angstrom": 0.365, "dopants": {"Eu": {"effective_coordination_number": 5.49, "oxygen_bond_angstrom": 2.304, "share_of_its_oxygens_on_Si": 0.36, "share_of_its_oxygens_on_Hf": 0.73}, "Li": {"effective_coordination_number": 2.86, "oxygen_bond_angstrom": 1.932, "share_of_its_oxygens_on_Si": 0.5, "share_of_its_oxygens_on_Hf": 0.67}}, "Si_O_Si_bridges": 44, "oxygens_on_one_Si": 8, "O_O_bonds": 0}, "structure_from_the_learned_potentials": {"cell_angstrom": [10.5, 10.5, 28.0], "elements": "Si O O Si O O Si O O O O O O O O O O O Si Si O Si O O O O Si Si O O Si O O Si Si O Si O Si Si O O O O Si Si O O O O O O O Si Si O O O Si Si Si O O Si O O O Si O O O Si O O O O Hf O O O O Hf O O O O Hf O O O O O O Hf O Hf O O Hf O O O O Hf Hf Hf Hf Hf O Hf Hf Hf Hf O Hf Hf Hf O Hf O O O O Hf O Hf O O O O O O O O O O Hf O O Hf O Hf O O Li Li Eu O O Eu O Li O O O Li Li Li", "tags": "00100110100011011001000010011011101100100111100001101101110010010111010111121121111211222212122221221222112121112122112211122111221212221122211211111111111111", "positions_angstrom": [[9.808, 4.388, 5.99], [6.827, 3.411, 7.784], [9.821, 6.666, 12.049], [0.954, 9.727, 6.437], [6.502, 7.398, 5.441], [4.853, 6.648, 9.941], [2.896, 4.434, 9.086], [2.878, 5.903, 8.346], [0.168, 5.721, 9.744], [0.759, 0.532, 5.452], [5.803, 4.938, 5.993], [9.678, 7.114, 7.445], [4.788, 5.38, 12.416], [2.104, 2.1, 11.51], [9.866, 4.404, 7.605], [3.15, 8.405, 9.205], [10.03, 1.71, 11.771], [4.779, 7.23, 7.278], [6.358, 0.833, 6.425], [9.855, 0.402, 10.828], [8.28, 4.0, 5.596], [10.03, 7.358, 5.882], [0.396, 3.266, 5.497], [7.738, 0.859, 7.324], [6.476, 4.121, 10.116], [0.888, 8.255, 5.756], [6.811, 3.658, 6.187], [10.126, 7.011, 10.517], [2.754, 9.906, 11.279], [4.859, 0.7, 7.142], [10.405, 4.272, 9.091], [0.805, 8.118, 10.409], [7.538, 2.166, 11.488], [3.263, 0.778, 7.576], [5.787, 3.18, 8.986], [3.117, 4.758, 10.676], [3.914, 7.117, 8.622], [10.159, 9.804, 7.459], [6.231, 1.22, 11.11], [6.037, 6.415, 6.637], [4.265, 3.652, 8.603], [0.339, 4.138, 12.402], [5.834, 1.669, 9.572], [1.455, 3.676, 8.996], [3.973, 6.033, 11.252], [0.844, 1.93, 6.302], [7.196, 6.24, 7.795], [6.655, 10.052, 5.444], [10.175, 5.834, 5.315], [0.984, 2.086, 13.902], [9.214, 3.548, 9.925], [2.39, 1.992, 6.865], [9.436, 9.677, 11.758], [2.256, 0.789, 10.517], [7.415, 8.677, 5.839], [8.666, 7.432, 9.792], [0.787, 0.343, 10.041], [3.162, 1.003, 9.195], [9.21, 0.554, 7.971], [8.287, 7.394, 8.214], [0.739, 2.556, 12.394], [6.299, 2.237, 5.581], [8.869, 8.301, 5.194], [2.36, 8.45, 10.654], [10.222, 1.77, 7.502], [7.95, 4.854, 11.907], [6.572, 10.167, 11.37], [7.884, 3.646, 10.906], [7.6, 8.695, 7.481], [8.868, 0.507, 9.543], [2.43, 9.941, 7.105], [10.085, 5.43, 13.131], [8.051, 10.115, 17.11], [6.828, 9.876, 14.13], [8.514, 7.656, 17.189], [6.397, 9.104, 22.794], [7.024, 1.368, 17.465], [2.918, 5.5, 19.133], [2.899, 9.107, 22.796], [1.214, 0.605, 16.797], [9.955, 5.373, 19.168], [9.46, 6.442, 15.752], [7.328, 1.9, 15.625], [4.644, 6.701, 20.792], [6.394, 5.223, 19.152], [6.176, 8.033, 18.472], [4.642, 2.703, 22.368], [9.895, 6.665, 22.753], [1.146, 9.426, 20.983], [2.896, 3.852, 22.806], [8.601, 7.996, 14.495], [6.393, 1.41, 22.739], [6.742, 7.468, 12.13], [2.896, 0.041, 21.263], [1.138, 1.456, 20.783], [6.398, 0.042, 21.266], [4.642, 1.451, 20.783], [3.903, 1.622, 15.152], [9.897, 0.045, 21.269], [9.897, 9.109, 22.801], [0.601, 5.948, 16.796], [4.647, 9.424, 20.977], [8.146, 1.454, 20.787], [4.647, 7.957, 22.373], [1.102, 10.137, 18.488], [8.105, 8.971, 18.695], [1.143, 2.703, 22.373], [2.025, 1.846, 15.526], [6.39, 3.852, 22.796], [1.166, 6.392, 18.61], [8.192, 4.609, 18.507], [7.004, 8.692, 15.811], [8.148, 7.958, 22.374], [9.736, 10.235, 19.191], [6.394, 5.292, 21.272], [2.894, 5.293, 21.279], [4.74, 6.411, 18.529], [0.841, 8.267, 18.223], [1.146, 7.96, 22.378], [9.894, 1.413, 22.744], [4.629, 5.377, 16.892], [3.004, 10.477, 19.103], [8.319, 5.006, 16.611], [9.896, 5.295, 21.279], [8.149, 6.704, 20.791], [4.73, 9.558, 18.325], [6.106, 7.118, 15.234], [6.491, 10.472, 19.137], [8.146, 4.178, 20.986], [8.15, 9.426, 20.981], [3.608, 7.962, 18.041], [2.896, 6.664, 22.749], [5.704, 3.758, 14.58], [2.892, 1.41, 22.734], [1.145, 4.179, 20.991], [6.399, 6.662, 22.744], [7.894, 8.893, 12.77], [8.817, 5.132, 14.164], [4.641, 4.175, 20.981], [8.144, 2.706, 22.373], [9.893, 3.854, 22.805], [4.553, 3.593, 16.183], [5.47, 10.08, 16.578], [1.142, 6.706, 20.795], [4.687, 2.746, 19.415], [4.205, 3.426, 12.06], [5.818, 1.347, 14.209], [0.543, 6.08, 14.254], [2.49, 3.648, 16.088], [6.562, 5.696, 13.685], [3.034, 7.319, 11.622], [5.534, 8.636, 11.222], [5.254, 2.448, 17.659], [8.188, 2.708, 18.28], [5.082, 1.742, 12.128], [1.744, 5.342, 15.485], [6.915, 6.129, 10.763], [8.055, 3.597, 15.354]]}, "structure_after_r2SCAN": {"cell_angstrom": [10.5, 10.5, 28.0], "elements": "Si O O Si O O Si O O O O O O O O O O O Si Si O Si O O O O Si Si O O Si O O Si Si O Si O Si Si O O O O Si Si O O O O O O O Si Si O O O Si Si Si O O Si O O O Si O O O Si O O O O Hf O O O O Hf O O O O Hf O O O O O O Hf O Hf O O Hf O O O O Hf Hf Hf Hf Hf O Hf Hf Hf Hf O Hf Hf Hf O Hf O O O O Hf O Hf O O O O O O O O O O Hf O O Hf O Hf O O Li Li Eu O O Eu O Li O O O Li Li Li", "tags": "00100110100011011001000010011011101100100111100001101101110010010111010111121121111211222212122221221222112121112122112211122111221212221122211211111111111111", "positions_angstrom": [[9.808, 4.388, 5.99], [6.827, 3.411, 7.784], [9.96, 6.731, 12.046], [0.954, 9.727, 6.437], [6.502, 7.398, 5.441], [4.877, 6.696, 9.932], [2.928, 4.458, 9.14], [2.878, 5.903, 8.346], [0.226, 5.814, 9.69], [0.759, 0.532, 5.452], [5.803, 4.938, 5.993], [9.678, 7.114, 7.445], [4.944, 5.64, 12.451], [2.187, 2.157, 11.484], [9.866, 4.404, 7.605], [3.155, 8.423, 9.173], [10.146, 1.788, 11.821], [4.779, 7.23, 7.278], [6.358, 0.833, 6.425], [9.928, 0.521, 10.822], [8.28, 4.0, 5.596], [10.03, 7.358, 5.882], [0.396, 3.266, 5.497], [7.738, 0.859, 7.324], [6.528, 4.219, 10.114], [0.888, 8.255, 5.756], [6.811, 3.658, 6.187], [10.177, 7.078, 10.497], [2.778, 9.961, 11.254], [4.859, 0.7, 7.142], [10.441, 4.344, 9.092], [0.823, 8.214, 10.37], [7.65, 2.306, 11.522], [3.263, 0.778, 7.576], [5.807, 3.234, 9.036], [3.187, 4.824, 10.713], [3.914, 7.117, 8.622], [10.159, 9.804, 7.459], [6.314, 1.373, 11.273], [6.037, 6.415, 6.637], [4.265, 3.652, 8.603], [0.465, 4.235, 12.394], [5.838, 1.76, 9.728], [1.476, 3.715, 9.034], [4.028, 6.108, 11.268], [0.844, 1.93, 6.302], [7.196, 6.24, 7.795], [6.655, 10.052, 5.444], [10.175, 5.834, 5.315], [1.206, 2.27, 13.926], [9.262, 3.675, 9.975], [2.39, 1.992, 6.865], [9.561, 9.77, 11.74], [2.302, 0.855, 10.502], [7.415, 8.677, 5.839], [8.686, 7.453, 9.794], [0.83, 0.46, 9.99], [3.214, 1.02, 9.181], [9.21, 0.554, 7.971], [8.287, 7.394, 8.214], [0.878, 2.65, 12.405], [6.299, 2.237, 5.581], [8.869, 8.301, 5.194], [2.387, 8.506, 10.626], [10.222, 1.77, 7.502], [7.962, 4.985, 11.973], [6.69, 10.323, 11.541], [7.931, 3.795, 10.943], [7.6, 8.695, 7.481], [8.902, 0.574, 9.554], [2.43, 9.941, 7.105], [10.308, 5.551, 13.153], [8.554, 10.537, 17.137], [7.219, 10.103, 14.282], [9.099, 8.081, 17.216], [6.984, 9.583, 22.822], [7.504, 1.777, 17.499], [3.494, 5.975, 19.182], [3.486, 9.586, 22.824], [1.541, 0.969, 16.925], [10.539, 5.78, 19.195], [9.915, 6.78, 15.775], [7.706, 2.35, 15.66], [5.231, 7.18, 20.819], [6.97, 5.69, 19.182], [6.774, 8.491, 18.367], [5.229, 3.182, 22.396], [10.482, 7.144, 22.78], [1.733, 9.905, 21.01], [3.483, 4.331, 22.833], [8.95, 8.211, 14.537], [6.98, 1.89, 22.766], [6.894, 7.662, 12.29], [3.483, 0.52, 21.29], [1.725, 1.935, 20.811], [6.985, 0.521, 21.294], [5.229, 1.93, 20.81], [4.076, 1.861, 15.397], [10.484, 0.524, 21.296], [10.484, 9.588, 22.828], [1.137, 6.552, 16.765], [5.234, 9.903, 21.004], [8.733, 1.934, 20.814], [5.234, 8.436, 22.4], [1.658, 10.547, 18.62], [8.698, 9.436, 18.728], [1.73, 3.182, 22.4], [2.214, 2.181, 15.598], [6.978, 4.331, 22.823], [1.721, 6.792, 18.626], [8.758, 4.987, 18.627], [7.476, 8.976, 15.987], [8.736, 8.437, 22.401], [10.283, 10.701, 19.238], [6.981, 5.771, 21.299], [3.482, 5.772, 21.306], [5.303, 6.828, 18.518], [1.398, 8.683, 18.406], [1.734, 8.439, 22.405], [10.481, 1.892, 22.771], [5.061, 5.612, 17.02], [3.576, 10.908, 19.148], [8.922, 5.375, 16.737], [10.483, 5.774, 21.307], [8.736, 7.183, 20.818], [5.284, 10.002, 18.39], [6.491, 7.44, 15.459], [7.058, 10.891, 19.182], [8.734, 4.657, 21.013], [8.737, 9.905, 21.008], [4.204, 8.398, 18.054], [3.483, 7.144, 22.777], [5.674, 3.99, 14.605], [3.479, 1.889, 22.761], [1.732, 4.658, 21.018], [6.986, 7.141, 22.771], [8.092, 9.075, 12.865], [9.079, 5.335, 14.228], [5.228, 4.654, 21.008], [8.731, 3.185, 22.4], [10.48, 4.334, 22.833], [4.758, 3.844, 16.326], [5.985, 10.546, 16.629], [1.729, 7.185, 20.823], [5.27, 3.25, 19.475], [4.757, 3.715, 12.707], [6.062, 1.479, 14.484], [0.843, 6.21, 14.213], [2.716, 3.966, 16.214], [6.763, 5.918, 13.871], [3.041, 7.376, 11.604], [5.64, 8.812, 11.459], [5.696, 2.758, 17.719], [8.679, 3.107, 18.306], [5.255, 1.896, 12.376], [2.109, 5.651, 15.472], [6.954, 6.291, 10.922], [8.696, 3.909, 15.519]]}, "run_times": ["melt and quench of 2 cells with the learned potential PET-MAD, 64 runs (158 atoms): 2,385 to 8,023 s each on 4 vCPUs (AMD EPYC, Intel Xeon).", "r²SCAN relaxation in VASP, 128 runs (158 atoms): 841 to 3,343 s each on 16 vCPUs (AMD EPYC, Intel Xeon).", "HSE06 single point in VASP, 4 runs (158 atoms): 1,158 to 1,667 s each on 16 vCPUs (AMD EPYC, Intel Xeon)."]}